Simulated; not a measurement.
{"formula": "Fe3Ni4Zn", "space_group": "Pmmm", "property": "orbital make-up of the electronic states", "method": {"name": "r²SCAN, with Löwdin's projections of the states", "program": "our DFT code", "known_error": "In our tests on 61 crystals, our DFT code and VASP agreed within 0.05 eV on a centre and 1 point on a share nine times in ten, but another choice of orbitals often changes a share by 10 to 60% of itself, and typically moves a centre by 0.1 eV, or by 0.3 for an early metal's d and 0.7 for a metal's p."}, "notes": ["Our DFT code projects the states on free atoms' orbitals, made orthogonal by Löwdin's method, and our own script averages over energy, so counts and shares are approximate.", "A shell's centre is the mean energy of the middle 80% of its filled states, over all its element's atoms, and its marks are the means around their 10% and 90% points. Its count includes its share of the bonds, so a formally empty shell has one too.", "In our tests against measurement (in arXiv:1505.05245 and arXiv:2007.11150), r²SCAN put the d states of Zn and Cd 1.6 to 3.2 eV too high.", "Energies are from the Fermi level, and states are counted down to −12 eV, or −17 for Zn 3d. A shell may have gaps between its marks, so its centre is a mean and needn't be a level. Weight in a distant band can pull a mark far out, and the centre too.", "Densities of states are of both spins, and are converged to about 5%, except beside narrow peaks and in dips. Those at the Fermi level are averaged over about 0.1 eV, so beside a steep edge they take in its tail.", "The rest of the states lies in shells that aren't named, such as most elements' outer s, or in no orbital, as between the atoms. Most metals' empty p shells aren't projected on, so their neighbours' counts and shares take in part of that weight.", "The remaining notes are on the crystal's structure and ground state.", "r²SCAN puts the magnetic metals Cr, Fe and Co too low in energy beside many of their compounds, so one that has been made can seem unstable, most of all where that element is among its competing phases.", "r²SCAN can give a metal moments that are too large, or that the real one lacks, and can choose the wrong order."], "values": {"filled_shells": {"Fe 3d": {"electrons_per_atom": 6.7, "centre_eV": -3.19, "lower_mark_eV": -5.1, "upper_mark_eV": -0.9}, "Ni 3d": {"electrons_per_atom": 8.9, "centre_eV": -2.27, "lower_mark_eV": -4.1, "upper_mark_eV": -1.0}, "Zn 3d": {"electrons_per_atom": 10.0, "centre_eV": -7.48, "lower_mark_eV": -7.7, "upper_mark_eV": -6.7}}, "states_at_the_fermi_level_per_eV_per_atom": 0.54, "mean_states_per_eV_per_atom_in_ranges_from_the_fermi_level": {"−1.5 to 0 eV": 1.16, "−0.3 to 0 eV": 0.73, "0 to 0.3 eV": 0.51, "0 to 1.5 eV": 0.75}, "shares_at_the_fermi_level_percent": {"Fe 3d": 43, "Ni 3d": 35, "the rest": 22}, "states_at_the_fermi_level_per_eV_per_atom_of_its_element": {"Fe 3d": 0.62, "Ni 3d": 0.37, "Zn 3d": 0.019}}, "structure": {"cell": {"a": 3.453, "b": 3.63, "c": 7.245}, "sites": [["Fe", "1a", 0, 0, 0], ["Fe", "2r", 0, 0.5, 0.2445], ["Ni", "1f", 0.5, 0.5, 0], ["Ni", "1h", 0.5, 0.5, 0.5], ["Ni", "2s", 0.5, 0, 0.2455], ["Zn", "1c", 0, 0, 0.5]], "relaxed_in": "r²SCAN", "starting_structure": "a calculated one from the Alexandria database"}, "ground_state": {"method": "r²SCAN", "program": "our DFT code", "energy_above_hull_meV_per_atom": 47, "magnetic_order": "ferromagnetic"}, "notes_on_the_results": {"notes": ["Within 1.5 eV of the Fermi level the density of states, per eV and atom and averaged over about 0.1 eV, is highest (2.72) at −1.40 eV. Within 1.5 eV of the Fermi level it is lowest (0.50) at +0.10 eV."]}, "run_times": {"this_property": ["Our DFT code, r²SCAN single point with density of states (8 atoms, 500 k-points, 3,078-point k-mesh for the density of states, spin-polarised): 75 s on 16 vCPUs (AMD EPYC)."]}}